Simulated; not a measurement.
{"formula": "InAs", "space_group": "F-43m", "property": "point defect", "of": {"defect": "H on As's site"}, "method": {"name": "r²SCAN+rVV10 supercell at one k-point, searched from several starting structures in PBEsol, corrected for its size, and set against HSE06's band edges, with the energies of the states that are stable or nearly so from a larger supercell of 128 atoms", "program": "VASP 6.6.1, with our DFT code for the band edges and the permittivity, and pydefect 0.10.1 for the correction", "known_error": "This sort of defect wasn't checked systematically, but donors' levels deeper than 0.1 eV were 0.4 eV from measured ones on average, and anion vacancies' 0.6 eV; formation energies were 0.5 eV off for Schottky and Frenkel pairs, nearly all in halides, and a like calculation of neutral oxygen vacancies was 0.8 eV off; those tests had no larger supercell. This method failed a later check on impurities in Ge, which was that check's only host with a gap under 1 eV. It missed 7 of 21 measured levels, and we allowed at most a fifth. With each missed one put at a band edge, it was off by 24% of the gap on average, and a guess of mid-gap by 23%. That leaves out 9 more, which it hadn't settled or hadn't been run for."}, "notes": ["Charges from +2 to −4 were calculated, in a supercell of 54 atoms whose images lie 12.9 Å apart. There, at one mean-value k-point, away from Γ, VASP relaxed 25 defect structures with PBEsol, and then, with r²SCAN+rVV10, the best at each charge that the defect held. A relaxation stops, often at its first step in the second functional, once it is predicted to gain under 4 meV more in the first or 8 meV in the second, and that gain is counted. One that runs out of steps may have up to 50 meV left. The size correction (after Kumagai and Oba) uses a static permittivity of 14.9, from our DFT code's perturbation theory with r²SCAN. That functional gives this crystal a direct gap of only 0.15 eV, so the permittivity is a rough one, from a coarse k-mesh that avoids the points of high symmetry.", "H₂ is taken as no richer than at 1000 K and 1 bar, and all else is at 0 K.", "Only the nearest neighbours are listed, so longer bonds may be left out."], "caution": "Some of these results are doubtful; see the notes after them.", "structure": {"cell": {"a": 6.082}, "sites": [["In", "4a", 0, 0, 0], ["As", "4c", 0.25, 0.25, 0.25]], "relaxed_in": "r²SCAN+rVV10", "starting_structure": "a measured one from the Crystallography Open Database"}, "values": {"host_band_gap_eV": 0.43, "stable_charges": [2, 0], "further_charges_may_be_stable": true, "transition_levels": [{"charges": "+2/0", "above_valence_band_eV": 0.31, "below_conduction_band_eV": 0.11}], "formation_energy_with_fermi_level_at_valence_band_top_eV": {"+2": 2.01, "0": 2.64, "-1": 3.52}, "formation_energy_with_fermi_level_in_mid_gap_eV": 2.44, "growth_for_these_energies": {"favours_the_defect": "most", "chemical_potentials_from_elements_at_0_K_eV": {"H": -0.71, "As": -0.72}, "in_equilibrium_with": ["H₂ gas at 1000 K and 1 bar", "elemental In"]}}, "ground_state": {"method": "r²SCAN+rVV10", "program": "our DFT code", "energy_above_hull_meV_per_atom": 0, "magnetic_order": "none"}, "notes_on_the_results": {"notes": ["Aligned by the mean electrostatic potential, HSE06's valence-band top lies 0.14 eV below r²SCAN+rVV10's, and its conduction-band bottom 0.16 eV above r²SCAN+rVV10's, whose gap is 0.13 eV with the supercell's settings. Unless it is said below, a deep level stays put while those edges move, so its depth changes by that edge's shift.", "With r²SCAN+rVV10, VASP also relaxed the states that are stable or nearly so in a larger supercell, of 128 atoms whose images lie 17.2 Å apart, and corrected them likewise. That changed their energies by 0.00 eV at +2, +0.07 eV at +1 and −0.03 eV at 0. The results include those changes, while the structures and any other state's energy are the first cell's. Counting from the valence-band top, the first cell alone gave (+2/0) unsettled at 0.32 eV.", "The level (+2/0) is where those two charges cross, but the charge +1 may be stable between them, since not every starting structure settled in the search for a distortion that traps its electron. The charge of 0 may not be stable at all, since the state at a charge of +1 may lie lower. No negative state was found to be stable in the gap (though the crossing (0/−1) lies only 0.45 eV inside the conduction band).", "At a charge of +2, it has 2 In at 2.06 to 2.11 Å, where As had 4 In at 2.63 Å (of which 2 In are now 3.80 to 3.84 Å away), and lies 1.0 Å off the site. At a charge of 0, it has 2 In at 1.74 to 2.24 Å, where As had 4 In at 2.63 Å (of which 2 In are now 3.35 to 3.44 Å away), and lies 1.2 Å off the site.", "Not every starting structure settled in the search for a distortion that traps an electron at a charge of +2, so a lower state at a charge of +1 may have been missed.", "These further numbers aren't settled. By r²SCAN+rVV10's own states, at +2, +1, 0, −1, −2, −3 and −4, (+2/+1) lies 0.11 eV inside the conduction band.", "With the Fermi level at the valence-band top, the formation energy is 4.54 eV at a charge of −2, 6.21 eV at −3 and 7.77 eV at −4. By these runs those charges are never stable, and in a larger cell the defect may not keep them.", "This defect has settled charges or levels only in r²SCAN+rVV10, so no other functional confirms them.", "The remaining notes are on the crystal's structure and ground state.", "In r²SCAN+rVV10, a gap as narrow as this crystal's is often half the real one, or less."]}, "run_times": {"this_property": ["Our DFT code, r²SCAN single point, 2 runs (2 atoms): 2 s (6×6×6 k-mesh) and 6 s (9×9×9 k-mesh) on 4 vCPUs (AMD EPYC 9R45).", "Our DFT code, r²SCAN single point with band energies, 4 runs (2 atoms, 7×7×7 k-mesh): from 3 s (bands at 2 k-points) to 5 s (bands at 4 k-points) on 4 vCPUs, summing to 16 s.", "Our DFT code, HSE06 single point with band energies, 2 runs (2 atoms, 7×7×7 k-mesh): 5 s (bands at 1 k-point) and 17 s (bands at 2 k-points) on 16 vCPUs (AMD EPYC).", "Our DFT code, r²SCAN DFPT permittivity and Born charges with their ground state (2 atoms, 5×5×5 k-mesh): 16 s on 4 vCPUs (Intel Xeon Platinum 8488C).", "Our DFT code, r²SCAN DFPT Γ-point phonons with their ground state (2 atoms, 5×5×5 k-mesh): 31 s on 4 vCPUs (Intel Xeon Platinum 8259CL).", "pydefect, finite-size charge corrections, 35 runs: 1 to 3 s each on 4 vCPUs, summing to 78 s.", "Its runs, timed or not, include those on the perfect crystal, and any on an element, but not those behind its hull of competing phases."]}}